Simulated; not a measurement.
{"formula": "Sr3NiInO6", "space_group": "P2_1/c", "property": "refractive index and optical absorption", "method": {"name": "r²SCAN+U by independent particles, moved to HSE06's gap, without excitons, local fields, phonons or spin–orbit coupling", "program": "dft", "known_error": "We have no test on magnets, and in our tests on 54 other crystals with direct gaps over 1.2 eV, it missed the refractive index measured below the gap by 3% on average."}, "notes": ["Spin–orbit coupling, which is left out, may change the gap and this spectrum.", "The onsets share the error of HSE06's gap. In our tests on 44 magnetic insulators of 3d metals, HSE06 missed the measured gap, mostly an edge of absorption, by 0.7 eV on average, and was usually too wide.", "The remaining notes are on the crystal's structure and ground state.", "In our tests on oxides, the gap in r²SCAN with a U missed measured ones by 0.5 eV on average, and was about as often too wide as too narrow.", "r²SCAN+U can choose the wrong magnetic order, or give one to a crystal that really has none."], "caution": "Some of these results are doubtful; see the notes after them.", "values": {"refractive_index_at_long_wavelengths": 2.04, "electronic_permittivity": 4.15, "refractive_index_at_589_nm": 2.15, "refractive_index_at_589_nm_by_polarisation": {"at 40° from a": 2.1, "along b": 2.1, "at 44° from c": 2.24}, "birefringence_at_long_wavelengths": 0.106, "birefringence_at_589_nm": 0.138, "abbe_number": null, "onset_of_direct_absorption_at_1_per_μm_eV": 2.5, "onset_above_band_gap_eV": 0.15, "onset_of_direct_absorption_at_10_per_μm_eV": 2.61, "direct_absorption_at_589_nm_per_μm": 0, "efficiency_of_an_ideal_solar_cell_0.5_μm_thick_by_direct_absorption_percent": 8.7}, "structure": {"cell": {"a": 9.358, "b": 9.65, "c": 6.618, "beta": 93.52}, "sites": [["Sr", "4e", 0.0578, 0.1857, 0.6157], ["Sr", "4e", 0.2555, 0.6291, 0.2596], ["Sr", "4e", 0.4266, 0.1859, 0.8765], ["Ni", "2a", 0, 0, 0], ["Ni", "2d", 0.5, 0, 0.5], ["In", "4e", 0.2482, 0.5022, 0.755], ["O", "4e", 0.0184, 0.0624, 0.2761], ["O", "4e", 0.1341, 0.6698, 0.6018], ["O", "4e", 0.1796, 0.0965, 0.963], ["O", "4e", 0.2999, 0.0996, 0.5401], ["O", "4e", 0.3902, 0.6596, 0.9198], ["O", "4e", 0.4719, 0.0625, 0.2157]], "relaxed_in": "r²SCAN+U (U = 2.4 eV on Ni)", "starting_structure": "a calculated one from the Alexandria database"}, "ground_state": {"method": "r²SCAN+U", "program": "dft", "energy_above_hull_meV_per_atom": 0, "magnetic_order": "ferromagnetic", "kind_of_order_is_decided_in_this_method": false}, "notes_on_the_results": {"notes": ["Every transition is moved up by 1.44 eV, which makes the least direct gap 2.40 eV, as in HSE06. The band gap in HSE06 is 2.35 eV, and without phonons nothing is absorbed between the two.", "The transition across r²SCAN+U's least direct gap, at Γ, is forbidden or nearly so: its Kane energy 2|p|²/m is under 0.01 eV. The first transition at that point whose mean Kane energy is 1 eV or more lies 2.65 eV higher.", "The polarisations' onsets lie close together: their spread, from where one reaches 1 per μm to where all do, is 0.03 eV.", "Up to 9 eV, the mean ε₂, smoothed by 0.1 eV, has peaks of 1.1 at 2.6 eV, 2.1 at 3.9 eV, 4.1 at 5.3 eV and 3.5 at 7.4 eV.", "The mean index rises by 0.3243 from 656 to 486 nm, for an Abbe number of 3.5, which doesn't count, since the crystal absorbs at or near those wavelengths.", "Sunlight (AM1.5G) offers 8.1 mA/cm² above the band gap of 2.35 eV, of which a film 500 nm thick on a mirror, with no reflection at its front, absorbs 4.6. With only the radiative loss of a perfect absorber with that gap, a film's efficiency would be 8.7%. That is as uncertain as the absorption near the edge.", "The shift exceeds the gap that it corrects, so the strength of the absorption near the edge is uncertain. Where that absorption is strong, the index is uncertain too, even at long wavelengths. In a magnet one shift for all transitions is crude, and those within an ion's own shell, which colour many such crystals, are missing.", "The remaining notes are on the crystal's structure and ground state.", "The magnetic order is undecided, since the lowest states are too close to rank with confidence.", "The gap depends on the order: in r²SCAN+U and on the same k-points, another state, with opposed spins and no net moment, has a gap that is 0.07 eV wider."]}, "run_times": {"this_property": ["HSE06 single point with band energies (44 atoms, 16 k-points, bands at 5 k-points, spin-polarised): 2.1 min on 32 vCPUs (Intel Xeon).", "r²SCAN+U single point with independent-particle optics (44 atoms, 64 k-points, 405 bands, k·p interpolation between the k-points, spin-polarised): 7.8 min on 16 vCPUs (Intel Xeon).", "r²SCAN+U single point with independent-particle optics (44 atoms, 64 k-points, 1 k-point for the optics, 136 empty bands, spin-polarised): 5.7 min on 16 vCPUs (Intel Xeon).", "Together these used 4.7 vCPU-hours."]}}